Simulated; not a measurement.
{"formula": "Ag3NSeO3", "space_group": "R3c", "property": "band gap under pressure", "method": {"name": "r²SCAN, from cells of slightly less and more volume with the shape and atoms relaxed, at 0 K", "program": "dft", "known_error": "In our tests of r²SCAN on nine mostly stiff crystals without moments, the gap's dE/d ln V was on average 1.0 eV from the measured one and its dE/dP 7 meV per GPa, though a soft crystal's error per GPa can be many times that."}, "notes": ["The remaining notes are on the crystal's structure and ground state.", "r²SCAN puts Cu's and Ag's filled d levels too high, so such a compound's gap is typically 0.8 to 1.5 eV too narrow, and can close."], "caution": "Some of these results are doubtful; see the notes after them.", "structure": {"cell": {"a": 8.459, "c": 11.563}, "sites": [["Ag", "18b", 0.061, 0.2615, 0], ["N", "6a", 0, 0, 0.068], ["Se", "6a", 0, 0, 0.2173], ["O", "18b", 0.0733, 0.2087, 0.2724]], "relaxed_in": "r²SCAN", "starting_structure": "a measured one from the Crystallography Open Database"}, "values": {"gap_slope_with_pressure_meV_per_GPa": -14.1, "gap_slope_with_log_volume_eV": 0.76, "least_direct_gap_slope_with_log_volume_eV": 1.16, "hydrostatic_bulk_modulus_GPa": 53.9}, "ground_state": {"method": "r²SCAN", "program": "dft", "energy_above_hull_meV_per_atom": 327, "band_gap_eV": 0.94, "magnetic_order": "none"}, "notes_on_the_results": {"notes": ["With 2% less and more volume (steps of 0.02 in ln V), and the shape and atoms relaxed, the pressure changes by +1.17 and −0.99 GPa, which is a bulk modulus of 53.9 GPa. Each 1% of volume changes a by 0.24% and c by 0.53%.", "The r²SCAN gap changes by −14 meV when squeezed and by +16 meV when stretched, so dE/d ln V is 0.76 eV and dE/dP is −14.1 meV per GPa.", "The least direct gap changes by −22 meV when squeezed and by +24 meV when stretched, so its dE/d ln V is 1.16 eV and its dE/dP is −21.5 meV per GPa.", "A slope of under 1 eV in the volume is within the method's error, so even its sign is unsure."]}, "run_times": {"this_property": ["r²SCAN relaxation in a fixed cell, 5 runs (16 atoms, 175 k-points): from 24 s (3 steps) to 81 s (6 steps) on 16 vCPUs, summing to 4.5 min.", "r²SCAN single point with band energies, 3 runs (16 atoms, 108 k-points, bands at 28 k-points): 21 to 22 s each on 4 vCPUs (AMD EPYC), summing to 64 s.", "Together these used 77 vCPU-minutes."]}}